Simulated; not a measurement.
{"formula": "Cs2CeAg2S4", "space_group": "C2/m", "property": "Bader charges", "method": {"name": "r²SCAN+rVV10, with Bader's analysis of the density", "program": "our DFT code", "known_error": "In our tests on over 100 crystals, our DFT code's and VASP's mean charges of an element differed by 0.01 e in the median, and by about 0.3 e at most, in perchlorates, where our DFT code's match a calculation with all the electrons."}, "notes": ["Sites are numbered by element in the order of the structure's list, and are given only where an element's atoms differ by 0.05 e or more.", "A Bader charge is not an oxidation state: in a salt it's usually smaller, and in an alloy it also counts how the atoms share the space.", "Our own script averages the atoms' charges, and gives any maximum of the density on a bond between two like atoms of a non-metal or metalloid to those atoms.", "The remaining notes are on the crystal's structure and ground state.", "r²SCAN leaves the 4f electron of trivalent Ce at the Fermi level, which can make an insulator a metal. A partly filled 4f shell has several states in r²SCAN, and a calculation can end in one that is up to 0.1 eV per atom above the lowest.", "r²SCAN+rVV10 puts Cu's and Ag's filled d levels too high, so such a compound's gap is typically 0.6 to 1.1 eV too narrow, and can close."], "caution": "The crystal's structure or ground state is in some doubt; see the notes after the results.", "values": {"mean_charges_e": {"Cs": 0.79, "Ag": 0.32, "Ce": 1.94, "S": -1.04}, "charges_of_unlike_sites_e": {"S1": -0.98, "S2": -1.1}, "mean_basin_volumes_Å3": {"Cs": 35.6, "Ag": 19.2, "Ce": 18.6, "S": 28.6}}, "structure": {"cell": {"a": 15.121, "b": 4.175, "c": 8.112, "beta": 108.63}, "sites": [["Cs", "4i", 0.1372, 0, 0.5651], ["Ag", "4i", 0.3208, 0, 0.0193], ["Ce", "2a", 0, 0, 0], ["S", "4i", 0.1886, 0, 0.1724], ["S", "4i", 0.4871, 0, 0.2202]], "relaxed_in": "r²SCAN+rVV10", "starting_structure": "a calculated one from the Alexandria database"}, "ground_state": {"method": "r²SCAN+rVV10", "program": "our DFT code", "energy_above_hull_meV_per_atom": 0, "magnetic_order": "none"}, "notes_on_the_results": {"notes": ["The remaining notes are on the crystal's structure and ground state.", "Its Ce comes out tetravalent, with no moment, which is doubtful in a compound without N, O, F or Cl: in our tests Ce was trivalent in all 30 such compounds that had a gap and a measured structure, though most of their formulas ask for that. So the real crystal, if it exists, may have moments on Ce, and then a narrower gap or none, whatever the method's usual error."]}, "run_times": {"this_property": ["Our DFT code, r²SCAN+rVV10 single point with Bader charges (9 atoms, 160 k-points): 85 s on 4 vCPUs (Intel Xeon)."]}}